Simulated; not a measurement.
{"fragment": "Hf(MeCp)2(NH2)", "formula": "HfC12H16N", "abbreviations": {"MeCp": "methylcyclopentadienyl, C6H7"}, "face": "HfN(100)", "about": "Part of a network of reactions for the thermal atomic layer deposition of HfN on itself. The slab was cut from the crystal at rev-vdW-DF2's lattice (a = 4.529 Å), and is 6.9 Å thick, with its lowest 50% of atoms held and Hf and N outermost. In rev-vdW-DF2 it had the lowest surface energy of 6 endings with the film's own formula, of 6 low-index faces that aren't polar, each in its smallest cell. In rev-vdW-DF2's tests of this slab with Cl, CO and an adatom, a finer k-mesh than the energies' moved an energy of adsorption by up to 0.02 eV (1.1%), a wider cell (where the site was the same) by 0.01 eV (0.6%), and more held layers by 0.07 eV (3.0%), where the percentages are of those energies' mean size. Its low work function can bring the program's warning of density in the vacuum, but 7.5 Å more vacuum moved the energies of NH₃, NH₂ and Br by at most 0.001 eV (0.1% of their binding). Vibrations are taken on a rigid slab, so by the reduced mass the stretch of a bond to one of its N, other than H's, can be a quarter or more too low.", "method": "Plane-wave PAW DFT. rev-vdW-DF2 made the structures and vibrations, from starts that learned potentials proposed, and r²SCAN+rVV10, optB88-vdW and RPBE are single points on those structures. optB88-vdW is close kin to rev-vdW-DF2, so their agreement shows little, and RPBE has no dispersion, so it binds large fragments too weakly. A star marks what is adsorbed. Each fragment is alone in its cell on a clean face, where a film that grows is crowded and rough. Energies are electronic, with no zero-point energy unless they say so. The slab is Hf60N60, with its lowest 60 atoms held, in a cell of 1.54 nm² by 27.5 Å, with a dipole correction. Its k-mesh is 2×2 shifted for structures and 3×3 shifted for energies, which are extrapolated from a Gaussian smearing of 0.2 eV. Each energy had a search for lower electronic states. rev-vdW-DF2's also tested for a magnet, and the other methods have spin only where it found one. Free molecules and solids were relaxed in rev-vdW-DF2 too, in cells and meshes of their own, and each method has one cutoff for them and the slab. Atoms count as bonded within 1.22 times the sum of their covalent radii plus 0.1 Å, and hollows of different stacking aren't told apart. Wavenumbers are with the slab held still, so by the reduced mass the stretch of a bond to one of its atoms is too low, by up to about half where that atom is much the lighter.", "search": "The learned potential PET-MAD relaxed 112 starts, which were made by docking it at random sites. It then tried 96 changes to the lowest. Another learned potential relaxed 144 more starts. DFT relaxed 4 of the proposed structures.", "known_errors": ["Against 9 binding energies of H, O and small molecules on Ru, Rh and Ir, derived from measurements, the mean absolute error was 0.33 eV (29% of the mean size) in rev-vdW-DF2, 0.49 (43%) in r²SCAN+rVV10, 0.33 (29%) in optB88-vdW and 0.29 (25%) in RPBE. In rev-vdW-DF2, all of them were too strong. RPBE's error is mostly that of NH₃ and two alkanes, which it binds too weakly or not at all. In rev-vdW-DF2, 7 differences between them of over 0.2 eV (0.61 on average) were 25% off, and 100% had the right sign. So rev-vdW-DF2 missed our pass mark (0.2 eV and 25%, with differences under 50% off and 85% right in sign). Trends between faces are barely tested. No measured case had a halogen, a precursor or a large ligand, or was on Mo or a compound.", "In all 26 whole reactions that were checked against tabulated enthalpies (of metal halides, carbonyls and RuO₄), all four methods put the way from the gaseous precursor to the film too far uphill, by a mean 1.6 to 1.9 eV a molecule (47% to 57% of the mean size). Their spread doesn't show this error, and how it's shared among the steps is unknown.", "A random 75 early fragments were searched again, about three times as hard and from another seed. In rev-vdW-DF2 that found a state over 0.1 eV lower (3% of a mean formation energy) in 6 of them, by at most 0.8 eV. The larger ones among them had had about 50 to 65 starts on PET-MAD, where later ones have 112."], "first_starts_that_became_something_else_on_PET-MAD": {"HfH(cyclo[C(CH3)CCHCHCH])(MeCp)(NH2)*": 2, "HfH(cyclo[C(CH3)CHCCHCH])(MeCp)(NH2)*": 2}, "formation_energy_eV": {"reaction": "Hf(solid) + 12 CH4(g) + NH3(g) → Hf(MeCp)2(NH2)* + 17.5 H2(g)", "rev-vdW-DF2": 8.36, "r²SCAN+rVV10": 9.32, "optB88-vdW": 8.03, "RPBE": 12.65, "range": "4.62 eV, 48% of their mean size (1.29 eV without RPBE)", "signs": "agree"}, "in_rev-vdW-DF2": {"bonded": "Hf to 4 Hf and 1 N; C to 1 Hf (×2); H to 1 Hf (×2); N to 1 Hf", "bonds_to_the_slab_Å": {"Hf1–N(s)": [2.41], "Hf1–Hf(s)": [3.38, 3.45, 3.5, 3.5], "C7–Hf(s)": [2.65], "H8–Hf(s)": [2.24], "C26–Hf(s)": [2.65], "H27–Hf(s)": [2.24], "N28–Hf(s)": [2.21]}, "own_bonds_Å": {"Hf1–C6": 2.63, "C2–C6": 1.49, "Hf1–C7": 2.52, "C6–C7": 1.43, "Hf1–C9": 2.48, "C7–C9": 1.45, "Hf1–C11": 2.5, "C9–C11": 1.42, "Hf1–C13": 2.58, "C6–C13": 1.4, "C11–C13": 1.43, "Hf1–C19": 2.63, "C15–C19": 1.49, "Hf1–C20": 2.58, "C19–C20": 1.4, "Hf1–C22": 2.5, "C20–C22": 1.43, "Hf1–C24": 2.48, "C22–C24": 1.42, "Hf1–C26": 2.52, "C19–C26": 1.43, "C24–C26": 1.45, "Hf1–N28": 2.28}, "bader_charge_e": -0.35, "bader_charges_e": {"Hf1": 1.76, "C2": 0.01, "C6": -0.08, "C7": -0.35, "C9": -0.2, "C11": -0.14, "C13": -0.14, "C15": 0.01, "C19": -0.08, "C20": -0.15, "C22": -0.14, "C24": -0.2, "C26": -0.34, "N28": -1.3}, "work_function_eV": {"clean": 2.87, "with_it": 2.42}, "d_band_centre_of_the_bonded_atoms_when_clean_eV": 1.44, "largest_move_of_a_slab_atom_Å": 0.16, "wavenumbers_cm-1": "47 55 56 70 81 89 124 129 157 173 177 195 205 225 244 258 267 285 326 329 338 351 398 447 448 567 574 595 597 629 633 696 702 708 723 773 802 817 819 835 874 877 898 938 944 956 960 993 994 1009 1010 1011 1018 1049 1062 1192 1194 1212 1217 1333 1340 1352 1353 1368 1369 1375 1382 1432 1433 1442 1446 1482 1484 1508 2893 2895 2910 2911 2959 2962 2992 2994 3123 3130 3145 3147 3161 3180 3407 3470", "poses_and_their_eV_above_it_on_the_structures_mesh": [["Hf to 4 Hf and 1 N; C to 1 Hf (×2); H to 1 Hf (×2); N to 1 Hf", 0.0], ["Hf to 4 Hf and 1 N; C to 1 Hf (×2); H to 1 Hf (×2); N to 1 Hf", 0.06], ["Hf to 4 Hf and 1 N; C to 1 Hf (×2); H to 1 Hf (×2); N to 1 Hf", 0.11]], "structure_Å": "Hf1 0.00 0.00 2.54; C2 -3.55 -0.41 3.65; H3 -4.43 0.15 4.02; H4 -3.39 -1.25 4.35; H5 -3.82 -0.81 2.66; C6 -2.36 0.49 3.58; C7 -2.08 1.41 2.52; H8 -2.90 1.74 1.85; C9 -0.97 2.25 2.93; H10 -0.65 3.15 2.42; C11 -0.56 1.79 4.20; H12 0.19 2.26 4.82; C13 -1.40 0.69 4.59; H14 -1.35 0.14 5.52; C15 1.28 -3.35 3.64; H16 1.07 -3.78 2.64; H17 0.45 -3.61 4.31; H18 2.18 -3.86 4.02; C19 1.52 -1.88 3.57; C20 1.25 -0.94 4.58; H21 0.73 -1.16 5.52; C22 1.84 0.31 4.21; H23 1.90 1.19 4.84; C24 2.45 0.17 2.94; H25 3.09 0.88 2.44; C26 2.22 -1.20 2.52; H27 2.89 -1.76 1.85; N28 -1.17 -1.94 2.23; H29 -2.11 -1.91 2.65; H30 -0.72 -2.75 2.66; Hf(s) -1.22 -2.03 0.02; Hf(s) 1.13 1.89 -0.02; Hf(s) 1.91 -1.26 -0.10; Hf(s) -2.02 1.10 -0.10; N(s) -0.04 -0.07 0.13"}, "run_times": ["a search for a fragment's poses with the learned potential PET-MAD (150 atoms): 1,696 s on 16 vCPUs (AMD EPYC).", "relaxations with a learned potential, and not DFT (150 atoms): 43 s on one shared H100.", "rev-vdW-DF2 relaxation of a slab, 5 runs (120 to 150 atoms): 125 to 3,302 s each on 16 vCPUs (AMD EPYC, Intel Xeon).", "a run of the DFT code that needed more memory, 2 runs (120 to 150 atoms): 345 to 625 s each on 16 vCPUs (AMD EPYC, Intel Xeon).", "rev-vdW-DF2 single point on a slab, with a search for lower electronic states, 2 runs (120 to 150 atoms): 1,102 to 2,075 s each on 32 vCPUs (Intel Xeon).", "r²SCAN+rVV10 single point on a slab, with a search for lower electronic states, 2 runs (120 to 150 atoms): 994 to 1,411 s each on 16 vCPUs (Intel Xeon).", "optB88-vdW single point on a slab, with a search for lower electronic states, 2 runs (120 to 150 atoms): 211 to 323 s each on 16 vCPUs (AMD EPYC, Intel Xeon).", "RPBE single point on a slab, with a search for lower electronic states, 2 runs (120 to 150 atoms): 221 to 226 s each on 16 vCPUs (AMD EPYC, Intel Xeon).", "rev-vdW-DF2 single point on a slab, with a search for lower electronic states (120 atoms): 122 s on 16 vCPUs (AMD EPYC).", "rev-vdW-DF2 force constants of an adsorbate by finite differences in the DFT code, 5 runs (150 atoms): 2,045 to 5,709 s each on 16 vCPUs (AMD EPYC, Intel Xeon)."]}